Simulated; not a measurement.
{"series": "Ions by the loss of X from NFX, in the gas", "what_changes": "the ligand X", "about": "These values are gathered from the members' own records, and the series may have further members that aren't given here. A pair of members is compared in the methods that have both. The methods disagree on it if two put it in opposite orders, each by more than any stated margin, and it's otherwise too close to tell if one is within that margin. Signs are counted likewise. A percentage is null where the mean size is within the margin. Agreement between methods doesn't show that they're right.", "quantities": [{"quantity": "the threshold at 0 K of dissociative attachment, with the electron on what is lost, in eV", "methods_and_checks": ["A threshold is the least energy that an electron has to bring for the parts at rest, with no barrier or resonance calculated, and a negative one means that the step gives out energy. Single points in PySCF, in a triple-zeta basis with diffuse functions (quadruple zeta for CCSD(T)), on ωB97X-D3(BJ) structures, with a shared spin–orbit shift and, unless the value is vertical, zero-point energy. A member may never have been made. Each ion has the lowest form that any start reached. Other isomers weren't searched for, and may lie lower. Thresholds of attachment aren't checked against measurements."], "members": [{"member": "e⁻ + NHF → NF + H⁻ (X = H)", "ωB97M-V": 2.42, "PBE0-D3(BJ)": 2.5, "r²SCAN-D4": 2.38, "B2GP-PLYP-D3(BJ)": 2.56, "CCSD(T)": 2.43}, {"member": "e⁻ + NFCl → NF + Cl⁻ (X = Cl)", "ωB97M-V": -1.53, "PBE0-D3(BJ)": -1.44, "r²SCAN-D4": -1.45, "B2GP-PLYP-D3(BJ)": -1.65, "CCSD(T)": -1.58}, {"member": "e⁻ + NFBr → NF + Br⁻ (X = Br)", "ωB97M-V": -1.82, "PBE0-D3(BJ)": -1.73, "r²SCAN-D4": -1.71, "B2GP-PLYP-D3(BJ)": -1.9, "CCSD(T)": -1.85}], "agreement": {"margin": 0.05, "all methods": {"on_each_member's_sign": {"agree": 3, "disagree": 0}, "on_each_pair's_order": {"agree": 3, "disagree": 0}}, "PBE0-D3(BJ) against ωB97M-V": {"on_each_member's_sign": {"agree": 3, "disagree": 0}, "on_each_pair's_order": {"agree": 3, "disagree": 0}, "mean_difference": 0.0867, "mean_absolute_difference_as_percent_of_the_mean_size": 4.5, "mean_absolute_difference_in_changes_between_members_as_percent_of_their_mean_size": 0.2}, "r²SCAN-D4 against ωB97M-V": {"on_each_member's_sign": {"agree": 3, "disagree": 0}, "on_each_pair's_order": {"agree": 3, "disagree": 0}, "mean_difference": 0.05, "mean_absolute_difference_as_percent_of_the_mean_size": 4.0, "mean_absolute_difference_in_changes_between_members_as_percent_of_their_mean_size": 3.5}, "B2GP-PLYP-D3(BJ) against ωB97M-V": {"on_each_member's_sign": {"agree": 3, "disagree": 0}, "on_each_pair's_order": {"agree": 3, "disagree": 0}, "mean_difference": -0.02, "mean_absolute_difference_as_percent_of_the_mean_size": 5.9, "mean_absolute_difference_in_changes_between_members_as_percent_of_their_mean_size": 6.1}, "CCSD(T) against ωB97M-V": {"on_each_member's_sign": {"agree": 3, "disagree": 0}, "on_each_pair's_order": {"agree": 3, "disagree": 0}, "mean_difference": -0.0233, "mean_absolute_difference_as_percent_of_the_mean_size": 1.6, "mean_absolute_difference_in_changes_between_members_as_percent_of_their_mean_size": 1.4}}}, {"quantity": "the threshold at 0 K of dissociative ionisation, in eV", "methods_and_checks": ["A threshold is the least energy that an electron has to bring for the parts at rest, with no barrier or resonance calculated, and a negative one means that the step gives out energy. Single points in PySCF, in a triple-zeta basis with diffuse functions (quadruple zeta for CCSD(T)), on ωB97X-D3(BJ) structures, with a shared spin–orbit shift and, unless the value is vertical, zero-point energy. A member may never have been made. Each ion has the lowest form that any start reached. Other isomers weren't searched for, and may lie lower. The check that follows covers only the members that are marked as within it. On 16 measured thresholds of dissociative ionisation (of halomethanes, three hydrides and three carbonyls), ωB97M-V is off by a mean of 0.25 eV (2.1%), which passes the limit of 3% that was set beforehand, as do its trends."], "members": [{"member": "e⁻ + NHF → NF⁺ + H + 2 e⁻ (X = H)", "ωB97M-V": 15.37, "PBE0-D3(BJ)": 15.46, "r²SCAN-D4": 15.52, "B2GP-PLYP-D3(BJ)": 15.37, "CCSD(T)": 15.35}, {"member": "e⁻ + NFCl → NF⁺ + Cl + 2 e⁻ (X = Cl)", "ωB97M-V": 14.25, "PBE0-D3(BJ)": 14.46, "r²SCAN-D4": 14.58, "B2GP-PLYP-D3(BJ)": 14.16, "CCSD(T)": 14.14}, {"member": "e⁻ + NFBr → NF⁺ + Br + 2 e⁻ (X = Br)", "ωB97M-V": 13.61, "PBE0-D3(BJ)": 13.92, "r²SCAN-D4": 14.08, "B2GP-PLYP-D3(BJ)": 13.64, "CCSD(T)": 13.61}], "agreement": {"margin": 0.05, "all methods": {"on_each_member's_sign": {"agree": 3, "disagree": 0}, "on_each_pair's_order": {"agree": 3, "disagree": 0}}, "PBE0-D3(BJ) against ωB97M-V": {"on_each_member's_sign": {"agree": 3, "disagree": 0}, "on_each_pair's_order": {"agree": 3, "disagree": 0}, "mean_difference": 0.203, "mean_absolute_difference_as_percent_of_the_mean_size": 1.4, "mean_absolute_difference_in_changes_between_members_as_percent_of_their_mean_size": 12.5}, "r²SCAN-D4 against ωB97M-V": {"on_each_member's_sign": {"agree": 3, "disagree": 0}, "on_each_pair's_order": {"agree": 3, "disagree": 0}, "mean_difference": 0.317, "mean_absolute_difference_as_percent_of_the_mean_size": 2.2, "mean_absolute_difference_in_changes_between_members_as_percent_of_their_mean_size": 18.2}, "B2GP-PLYP-D3(BJ) against ωB97M-V": {"on_each_member's_sign": {"agree": 3, "disagree": 0}, "on_each_pair's_order": {"agree": 3, "disagree": 0}, "mean_difference": -0.02, "mean_absolute_difference_as_percent_of_the_mean_size": 0.3, "mean_absolute_difference_in_changes_between_members_as_percent_of_their_mean_size": 6.8}, "CCSD(T) against ωB97M-V": {"on_each_member's_sign": {"agree": 3, "disagree": 0}, "on_each_pair's_order": {"agree": 3, "disagree": 0}, "mean_difference": -0.0433, "mean_absolute_difference_as_percent_of_the_mean_size": 0.3, "mean_absolute_difference_in_changes_between_members_as_percent_of_their_mean_size": 6.2}}}, {"quantity": "the threshold at 0 K of dissociative attachment, with the electron on what remains, in eV", "methods_and_checks": ["A threshold is the least energy that an electron has to bring for the parts at rest, with no barrier or resonance calculated, and a negative one means that the step gives out energy. Single points in PySCF, in a triple-zeta basis with diffuse functions (quadruple zeta for CCSD(T)), on ωB97X-D3(BJ) structures, with a shared spin–orbit shift and, unless the value is vertical, zero-point energy. A member may never have been made. Each ion has the lowest form that any start reached. Other isomers weren't searched for, and may lie lower. Thresholds of attachment aren't checked against measurements."], "members": [{"member": "e⁻ + NHF → NF⁻ + H (X = H)", "ωB97M-V": 2.93, "PBE0-D3(BJ)": 2.99, "r²SCAN-D4": 2.97, "B2GP-PLYP-D3(BJ)": 2.91, "CCSD(T)": 2.95}, {"member": "e⁻ + NFCl → NF⁻ + Cl (X = Cl)", "ωB97M-V": 1.8, "PBE0-D3(BJ)": 1.99, "r²SCAN-D4": 2.03, "B2GP-PLYP-D3(BJ)": 1.7, "CCSD(T)": 1.74}, {"member": "e⁻ + NFBr → NF⁻ + Br (X = Br)", "ωB97M-V": 1.16, "PBE0-D3(BJ)": 1.45, "r²SCAN-D4": 1.53, "B2GP-PLYP-D3(BJ)": 1.18, "CCSD(T)": 1.21}], "agreement": {"margin": 0.05, "all methods": {"on_each_member's_sign": {"agree": 3, "disagree": 0}, "on_each_pair's_order": {"agree": 3, "disagree": 0}}, "PBE0-D3(BJ) against ωB97M-V": {"on_each_member's_sign": {"agree": 3, "disagree": 0}, "on_each_pair's_order": {"agree": 3, "disagree": 0}, "mean_difference": 0.18, "mean_absolute_difference_as_percent_of_the_mean_size": 9.2, "mean_absolute_difference_in_changes_between_members_as_percent_of_their_mean_size": 13.0}, "r²SCAN-D4 against ωB97M-V": {"on_each_member's_sign": {"agree": 3, "disagree": 0}, "on_each_pair's_order": {"agree": 3, "disagree": 0}, "mean_difference": 0.213, "mean_absolute_difference_as_percent_of_the_mean_size": 10.9, "mean_absolute_difference_in_changes_between_members_as_percent_of_their_mean_size": 18.6}, "B2GP-PLYP-D3(BJ) against ωB97M-V": {"on_each_member's_sign": {"agree": 3, "disagree": 0}, "on_each_pair's_order": {"agree": 3, "disagree": 0}, "mean_difference": -0.0333, "mean_absolute_difference_as_percent_of_the_mean_size": 2.4, "mean_absolute_difference_in_changes_between_members_as_percent_of_their_mean_size": 6.8}, "CCSD(T) against ωB97M-V": {"on_each_member's_sign": {"agree": 3, "disagree": 0}, "on_each_pair's_order": {"agree": 3, "disagree": 0}, "mean_difference": 0.00333, "mean_absolute_difference_as_percent_of_the_mean_size": 2.2, "mean_absolute_difference_in_changes_between_members_as_percent_of_their_mean_size": 6.2}}}]}